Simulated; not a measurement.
{"formula": "GdNpPO", "space_group": "Pmc2_1", "property": "magnetic ground state among collinear orders", "method": {"name": "r²SCAN", "program": "dft", "known_error": "On compounds of Ce, Yb and the actinides in our tests, it told rightly whether a magnet has a net moment or is an antiferromagnet in 29 of 41, and gave moments to 30 of 43 that have no magnetic order."}, "notes": ["The moments are spins alone, and a site's is that within a sphere whose radius is about 0.4 of its atom's shortest bond.", "The values with spin–orbit coupling rest on a further run, with no atom moved and the spins started along c. All the others leave it out. A small change in an actinide's spin doesn't show that the coupling matters little.", "A partly filled 5f shell has several states in r²SCAN, and a calculation can end in one that is up to 0.1 eV per atom above the lowest, with another gap and another ranking of the magnetic orders.", "The moments on neptunium are the spins alone, without the orbital moment, which opposes the spin and is usually as large or larger. The real moments on neptunium, and their order, may be quite different, or they may vanish.", "The fillings of the 5f orbitals in these states weren't compared, so some of the difference between them may not be a coupling of the spins.", "r²SCAN puts the filled 5f levels of neptunium too high and the empty ones too low, so the real gap may be much wider than r²SCAN's.", "The ground state's two gaps alone don't show whether spin–orbit coupling has inverted the bands."], "caution": "Some of these results are doubtful; see the notes after them.", "structure": {"cell": {"a": 4.194, "b": 7.749, "c": 5.779}, "sites": [["Gd", "2a", 0, 0.1221, 0], ["Np", "2b", 0.5, 0.298, 0.4539], ["P", "2b", 0.5, 0.3438, 0.9529], ["O", "2a", 0, 0.1691, 0.3929]], "relaxed_in": "r²SCAN", "starting_structure": "a calculated one from the Open Quantum Materials Database"}, "values": {"magnetic_order": "antiferromagnetic", "kind_of_order_is_decided_in_this_method": true, "net_moment_μB_per_formula_unit": 0.0, "site_moments_μB": {"Gd": [6.89, -6.89], "Np": [3.29, -3.29], "P": [0.05, -0.05]}, "with_spin_orbit": {"sizes_of_spin_moments_μB": {"Gd": 6.85, "Np": 3.14}}, "without_it_on_the_same_k_points": {"sizes_of_spin_moments_μB": {"Gd": 6.89, "Np": 3.29}}, "list_of_orders": [{"order": "the ground state's order (spins opposed in all of the Np–Np pairs at 4.17 Å, none at 4.26 Å, all at 5.53 Å, none of the Gd–Gd pairs at 3.46 Å and half of the Gd–Np pairs at 3.66 Å)", "energy_meV_per_magnetic_atom": -23}, {"order": "spins opposed in all of the Np–Np pairs at 4.17 Å, none at 4.26 Å, all at 5.53 Å, all of the Gd–Gd pairs at 3.46 Å and half of the Gd–Np pairs at 3.66 Å", "energy_meV_per_magnetic_atom": -21}, {"order": "spins opposed in none of the Np–Np pairs at 4.17 Å, none at 4.26 Å, all at 5.53 Å, all of the Gd–Gd pairs at 3.46 Å and none of the Gd–Np pairs at 3.66 Å", "energy_meV_per_magnetic_atom": -18.1}, {"order": "parallel spins", "energy_meV_per_magnetic_atom": 0}, {"order": "Gd opposed to Np (spins opposed in none of the Np–Np pairs at 4.17 Å, none at 4.26 Å, none at 5.53 Å, none of the Gd–Gd pairs at 3.46 Å and all of the Gd–Np pairs at 3.66 Å)", "energy_meV_per_magnetic_atom": 54}]}, "ground_state": {"method": "r²SCAN", "program": "dft", "energy_above_hull_meV_per_atom": 277}, "notes_on_the_results": {"notes": ["By their coarse meshes of k-points, the list's energies can be several meV off.", "Np spins are opposed in all of the Np–Np pairs at 4.19 Å and in none at 4.26 Å. Gd spins are parallel out to 3.45 Å, and opposed in all of the Gd–Gd pairs at 4.19 Å and in all at 5.43 Å. The spins form (110) layers 1.2 to 2.5 Å apart, two up and two down.", "This is the lowest state found from 19 collinear starts. The list's distances and energies, per Gd or Np atom, are from rougher runs with fewer k-points, on the structure relaxed from parallel spins. With the two compared states relaxed and with the full k-points, this state lies 28 meV per Gd or Np atom below parallel spins. The list leaves out further states, from −15.4 up.", "In its magnetic order, a distortion shifts atoms by up to 0.02 Å, which is averaged out in the structure that is given."]}}